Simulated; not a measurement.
{"title": "Dissociative adsorption, on bare Ta(110): AlMe₃ monomer dissociates at its bond to Me", "sort": "dissociative adsorption", "process": "Steps of this sort occur in chemical vapour and atomic layer deposition. These molecules and this surface are one of many combinations that were calculated for comparison, and need not be a working process.", "equation": "AlMe₃ → AlMe₂* + Me*", "notation": "A star marks what is bound to the surface. Me is methyl. AlMe₃ arrives as a monomer. Such compounds can form dimers or chains, and the energies leave out what it takes to part those.", "surface": "bare Ta(110)", "molecules": ["AlMe₃, trimethylaluminium (TMA)"], "series": [{"series": "on several surfaces: AlMe₃ monomer dissociates at its bond to Me", "what_changes": "the surface", "here": "bare Ta(110)"}, {"series": "on bare Ta(110): MMe₃ dissociates at its bond to Me", "what_changes": "the central atom M", "here": "Al (monomer)"}, {"series": "on bare Ta(110): AlL₃ dissociates at its bond to L", "what_changes": "the ligand L", "here": "Me (monomer)"}, {"series": "on bare Ta(110): a precursor of Al dissociates at its bond to Me", "what_changes": "the rest of the precursor", "here": "AlMe₃ monomer"}, {"series": "on bare Ta(110): AlMe₃ monomer loses one Me after another, the first as it arrives from the gas", "what_changes": "the number of ligands already lost", "here": 0}], "method": {"slab": "The slab was cut from the bulk crystal, with 4 atomic layers. The lowest 2 are held at the bulk's places. The cell has r²SCAN+rVV10's own lattice constants. For this record DFT relaxed all but the 32 held atoms of the slab's 64 (Ta₆₄), in a periodic cell of 11.41 by 11.41 Å at 109° (1.23 nm²) that is 25 Å high.", "dft": "Plane-wave PAW DFT in our DFT code, with a cutoff of 510 eV (around which the plane waves fade out), a 3×3 mesh of k-points shifted from Γ by 0.5 and 0.5 of a step, Gaussian smearing of 0.2 eV and a dipole correction. Each gas is one molecule in a box, at the same cutoff. Structures were converged on r²SCAN+rVV10's own forces, to 0.03 eV/Å unless a doubt says otherwise, by our optimiser, in which a learned potential only chooses the next point. Each energy is then a single point with a search for lower electronic states, magnetic ones included. The values in rev-vdW-DF2 and RPBE are such single points on r²SCAN+rVV10's structures, and not those methods' own minima or saddles. RPBE has no dispersion term, so can put a state that dispersion binds, as it does a large adsorbed molecule, far too high.", "search": "Paths were searched with the potential PET-MAD (PET-MAD-S 1.6, learned from r²SCAN without spin), with D3(BJ) added. From 6 choices of reacting atoms it relaxed 214 poses with the bonds half made, tried to climb from 31 of them to saddles, and drove the bonds from 20 other starts, and found 18 paths, repeats included. The choices were of these sorts: over one Ta atom; with the molecule's Al brought to a Ta atom bonded to ten Ta, and its C to a Ta atom bonded to ten Ta. A second learned potential made 138 further searches for saddles and relaxed 200 poses of the adsorbed gas. 10 of the lowest paths were then tried in DFT. The record gives one that runs downhill from the gas if there is one, and otherwise the lowest, preferring those without side reactions. Each saddle has a negative curvature in DFT, and was followed down on both sides. A lower path, or another reaction altogether, may exist. Any barrier between the gas and the path's start wasn't searched for in DFT.", "zero_point_terms": "They are harmonic, from the vibrations of 15 atoms at and around the reacting bonds, with all the others held. Each is for r²SCAN+rVV10's own states, and needn't suit a method whose value is between others.", "warnings": "The optimiser's points go through the program's interface for dynamics, which can warn of a trajectory's energy whenever the search jumps to an unrelated structure. A real change of electronic state at a given structure shows against its single point, and is then listed as a doubt."}, "known_errors": ["This sort of step missed our check against measurements. Against 10 barriers from the gas to the dissociation of H₂, CH₄ and NH₃ on elemental metals, derived from experiments, r²SCAN+rVV10 was off by 0.34 eV on average (55% of their mean size), and too low in 9. Of 24 differences over 0.3 eV between those cases, r²SCAN+rVV10 had the right sign in 24, and was off by 0.26 eV (35%) on average. Most of the references are for a rigid face, where ours relaxes. That of H₂ on Ru is on the way in from the gas, where ours is a later saddle. No precursor was checked.", "In 97 random steps of this kind, searched with one potential, a second search with twice the tries found a path more than 0.1 eV lower, or one with no barrier, in 16, where barriers averaged 0.9 eV. Three slower ones hadn't ended, and neither search can find a mechanism that wasn't among its routes.", "On our structures, mostly of non-metals, VASP's single points repeated 133 of r²SCAN+rVV10's barriers to 0.008 eV on average (1% of their mean size), and 159 reaction energies to 0.012 eV (1%). A finer k-mesh moved such values by under 0.01 eV on average (under 1%), and by 0.17 eV at most.", "Energies are electronic ones, extrapolated to no smearing, with no zero-point, thermal or entropy terms and no spin–orbit coupling. They hold for this slab and coverage, and the slab's size wasn't varied for this case."], "doubts": ["Some of these results are doubtful; see the notes after them."], "reacting_bonds": {"site_and_mechanism": "with the molecule's Al brought to a Ta atom bonded to ten Ta, and its C to a Ta atom bonded to ten Ta", "bonds_to_break": ["Al65–C70"], "pairs_that_the_search_drew_together": ["Al65–Ta50", "C70–Ta62"]}, "outcome": "One saddle was found on the path.", "values": [{"quantity": "barrier", "definition": "The energy of the saddle less that of the path's start.", "eV": {"r²SCAN+rVV10": 0.08, "rev-vdW-DF2": 0.1, "RPBE": 0.16}, "agreement": "The slab's 2 methods with dispersion span 0.02 eV.", "zero_point_term_to_add_eV": {"r²SCAN+rVV10": 0.0}}, {"quantity": "saddle's energy from the gas", "definition": "The energy of the saddle less that of the reactants apart. It's negative where the saddle lies below the gas's level.", "eV": {"r²SCAN+rVV10": -2.06, "rev-vdW-DF2": -1.63, "RPBE": -0.62}, "agreement": "The slab's 2 methods with dispersion agree on the sign, and span 0.43 eV, or 21% of r²SCAN+rVV10's value. RPBE, without dispersion, has the same sign as r²SCAN+rVV10.", "zero_point_term_to_add_eV": {"r²SCAN+rVV10": 0.0}}, {"quantity": "reverse barrier", "definition": "The energy of the saddle less that of the path's end.", "eV": {"r²SCAN+rVV10": 0.88, "rev-vdW-DF2": 0.77, "RPBE": 0.76}, "agreement": "The slab's 2 methods with dispersion span 0.11 eV, or 12% of r²SCAN+rVV10's value.", "zero_point_term_to_add_eV": {"r²SCAN+rVV10": 0.01}}, {"quantity": "adsorption energy", "definition": "The energy of the path's start less that of the reactants apart. It's negative where the gas binds, before it reacts. Only places near the reacting sites were searched.", "eV": {"r²SCAN+rVV10": -2.15, "rev-vdW-DF2": -1.73, "RPBE": -0.78}, "agreement": "The slab's 2 methods with dispersion agree on the sign, and span 0.42 eV, or 20% of r²SCAN+rVV10's value. RPBE, without dispersion, has the same sign as r²SCAN+rVV10.", "zero_point_term_to_add_eV": {"r²SCAN+rVV10": 0.0}}, {"quantity": "reaction energy", "definition": "The energy of the path's end less that of the reactants apart. It's negative where the step releases energy. The product is the minimum in which this path ends, and may not be the lowest.", "eV": {"r²SCAN+rVV10": -2.94, "rev-vdW-DF2": -2.4, "RPBE": -1.38}, "agreement": "The slab's 2 methods with dispersion agree on the sign, and span 0.54 eV, or 18% of r²SCAN+rVV10's value. RPBE, without dispersion, has the same sign as r²SCAN+rVV10.", "zero_point_term_to_add_eV": {"r²SCAN+rVV10": -0.01}}], "rate_constants": {"about": "log₁₀ of rates in s⁻¹ over one saddle at one site, by harmonic transition-state theory. Each takes its method's energies, and r²SCAN+rVV10's quantum vibrations of the atoms that the zero-point terms cover, with those under 50 cm⁻¹ raised to that. The spread is that of the methods with dispersion. It isn't the whole error, since tunnelling, other paths, anharmonic motion and the other atoms' entropy are left out. None is given where a barrier is too low for the theory, or from a molecule that the method binds by under 3kT. They haven't been checked against measurements, and aren't rates of growth or etching.", "tables": [{"of": "From the path's start over the saddle. The molecule can desorb instead, so this doesn't rank gases by how readily they react.", "rates": [{"celsius": 100, "log10_per_second": {"r²SCAN+rVV10": 11.0, "rev-vdW-DF2": 10.8, "RPBE": 9.9}, "spread_in_decades": 0.2}, {"celsius": 200, "log10_per_second": {"r²SCAN+rVV10": 11.2, "rev-vdW-DF2": 11.1, "RPBE": 10.4}, "spread_in_decades": 0.1}, {"celsius": 300, "log10_per_second": {"r²SCAN+rVV10": 11.4, "rev-vdW-DF2": 11.2, "RPBE": 10.7}, "spread_in_decades": 0.2}, {"celsius": 400, "log10_per_second": {"r²SCAN+rVV10": 11.5, "rev-vdW-DF2": 11.4, "RPBE": 10.9}, "spread_in_decades": 0.1}]}, {"of": "Backwards from the path's end over the saddle.", "rates": [{"celsius": 100, "log10_per_second": {"r²SCAN+rVV10": 0.2, "rev-vdW-DF2": 1.7, "RPBE": 1.8}, "spread_in_decades": 1.5}, {"celsius": 200, "log10_per_second": {"r²SCAN+rVV10": 2.8, "rev-vdW-DF2": 4.0, "RPBE": 4.1}, "spread_in_decades": 1.2}, {"celsius": 300, "log10_per_second": {"r²SCAN+rVV10": 4.5, "rev-vdW-DF2": 5.4, "RPBE": 5.5}, "spread_in_decades": 0.9}, {"celsius": 400, "log10_per_second": {"r²SCAN+rVV10": 5.6, "rev-vdW-DF2": 6.5, "RPBE": 6.5}, "spread_in_decades": 0.9}]}]}, "notes": ["A separate search over sites and conformers found no product of this equation alone that lies more than 0.05 eV below this path's."], "states": {"about": "All of these are r²SCAN+rVV10's, unless a key names another method. An atom's number is its place in the cell, and a bonded neighbour is any atom within about 1.3 times the sum of the covalent radii, which at a saddle can be a mere contact. Energies count from the surface before the step, with any arriving gas far away. An imaginary wavenumber is from DFT's curvature along a direction that the optimiser's model gave, so its size is a lower limit. Where a molecule has no bound empty level, its LUMO is a state of its box. A d band's centre is taken from 10 eV below the Fermi level to 5 eV above. The dipole is the whole cell's, and is positive where its positive end is on top.", "in_order": [{"state": "the surface before the step", "is": "a minimum", "bonded_neighbours_Å": {"Ta50": "10 Ta at 2.78 to 3.30", "Ta62": "10 Ta at 2.78 to 3.29"}, "bader_charges_e": {"Ta50": -0.13, "Ta62": -0.13}, "work_function_eV": 4.98, "d_band_centres_from_the_fermi_level_eV": {"Ta50": 0.65, "Ta62": 0.65}, "dipole_e_Å": 0.04}, {"state": "the arriving gas", "is": "a molecule of AlC₃H₉", "lengths_Å": {"Al65–C70": 1.95}, "bonded_neighbours_Å": {"Al65": "C66 1.95, C70 1.95, C74 1.95", "C70": "H71 1.09, H72 1.09, H73 1.10, Al65 1.95"}, "bader_charges_e": {"Al65": 2.35, "C70": -0.75}, "homo_lumo_gap_eV": {"r²SCAN+rVV10": 5.74}}, {"state": "the path's start", "is": "a minimum", "energy_eV": -2.15, "lengths_Å": {"Al65–C70": 2.12, "Al65–Ta50": 2.8, "C70–Ta62": 2.34}, "bonded_neighbours_Å": {"Ta50": "H68 2.16, C66 2.41, Al65 2.80, 10 Ta at 2.85 to 3.39", "Ta62": "H71 2.21, C70 2.34, Al65 2.80, 10 Ta at 2.86 to 3.46", "Al65": "C74 1.96, C66 2.09, C70 2.12, Ta62 2.80, Ta50 2.80, Ta51 2.89", "C70": "H73 1.09, H72 1.10, H71 1.12, Al65 2.12, Ta62 2.34"}, "bader_charges_e": {"Ta50": 0.27, "Ta62": 0.27, "Al65": 1.74, "C70": -0.79, "sum over the atoms from the gas": -0.53}, "work_function_eV": 4.39, "dipole_e_Å": 0.43, "other_bonds_since_the_reactants": "Ta50–C66, Ta50–H68, Ta51–Al65, Ta62–Al65 and Ta62–H71 formed"}, {"state": "the saddle", "is": "a saddle", "energy_eV": -2.06, "lengths_Å": {"Al65–C70": 2.2, "Al65–Ta50": 2.79, "C70–Ta62": 2.38}, "imaginary_wavenumber_per_cm": 57, "bonded_neighbours_Å": {"Ta50": "H68 2.14, C66 2.43, Al65 2.79, 10 Ta at 2.84 to 3.40", "Ta62": "C70 2.38, Al65 2.76, 10 Ta at 2.84 to 3.41", "Al65": "C74 1.96, C66 2.08, C70 2.20, Ta62 2.76, Ta50 2.79, Ta51 2.98", "C70": "H71 1.10, H73 1.11, H72 1.11, Al65 2.20, Ta62 2.38"}, "bader_charges_e": {"Ta50": 0.23, "Ta62": 0.23, "Al65": 1.68, "C70": -0.71, "sum over the atoms from the gas": -0.6}, "work_function_eV": 4.39, "dipole_e_Å": 0.43, "other_bonds_since_the_reactants": "Ta50–C66, Ta50–H68, Ta51–Al65 and Ta62–Al65 formed"}, {"state": "the path's end", "is": "a minimum", "energy_eV": -2.94, "lengths_Å": {"Al65–C70": 5.34, "Al65–Ta50": 2.71, "C70–Ta62": 2.45}, "bonded_neighbours_Å": {"Ta50": "H68 2.19, C66 2.41, Al65 2.71, 10 Ta at 2.80 to 3.46", "Ta62": "H72 2.26, C70 2.45, 10 Ta at 2.77 to 3.33", "Al65": "C74 1.96, C66 2.08, Ta50 2.71, Ta55 2.76, Ta51 3.16, Ta54 3.37", "C70": "H71 1.11, H73 1.11, H72 1.12, Ta61 2.39, Ta62 2.45, Ta57 2.46"}, "bader_charges_e": {"Ta50": 0.22, "Ta62": 0.16, "Al65": 1.3, "C70": -0.66, "sum over the atoms from the gas": -0.89}, "work_function_eV": 4.34, "dipole_e_Å": 0.46, "other_bonds_since_the_reactants": "Ta50–C66, Ta50–H68, Ta51–Al65, Ta54–Al65, Ta55–Al65, Ta57–C70, Ta61–C70 and Ta62–H72 formed"}]}, "structures": {"about": "Positions in Å of the reacting groups and the atoms that hold them, with the vacuum along +z. The slab is periodic in its plane, so two bonded atoms may be printed a cell apart. The minima and saddles are r²SCAN+rVV10's.", "the path's start": "Ta50 2.90 8.10 13.13; Ta51 1.91 10.76 12.85; Ta54 5.76 8.07 12.88; Ta55 4.75 10.75 12.89; Ta57 -1.91 5.36 12.85; Ta61 0.93 5.42 12.82; Ta62 0.00 8.11 13.22; Al65 1.52 9.25 15.29; C66 3.05 7.85 15.52; H67 3.74 8.44 16.14; H68 3.75 7.22 14.90; H69 2.55 7.11 16.15; C70 -0.18 8.01 15.54; H71 -1.20 7.94 15.07; H72 -0.41 8.63 16.42; H73 0.04 7.00 15.91; C74 1.62 10.48 16.81; H75 1.75 9.93 17.75; H76 2.47 11.16 16.71; H77 0.72 11.09 16.90", "the saddle": "Ta50 2.94 8.11 13.08; Ta51 1.89 10.75 12.88; Ta54 5.77 8.06 12.86; Ta55 4.74 10.76 12.88; Ta57 -1.94 5.35 12.85; Ta61 0.94 5.36 12.90; Ta62 0.03 8.12 13.04; Al65 1.43 9.00 15.25; C66 3.11 7.79 15.48; H67 3.71 8.41 16.15; H68 3.90 7.32 14.82; H69 2.73 6.93 16.04; C70 0.01 7.32 15.28; H71 -1.08 7.40 15.40; H72 0.39 7.55 16.29; H73 0.24 6.23 15.21; C74 1.19 10.07 16.87; H75 1.43 9.51 17.78; H76 1.84 10.95 16.85; H77 0.16 10.42 16.96", "the path's end": "Ta50 2.89 8.07 13.18; Ta51 1.92 10.75 12.88; Ta54 5.67 8.09 12.89; Ta55 4.77 10.77 12.86; Ta57 -1.89 5.38 12.94; Ta61 0.99 5.32 12.87; Ta62 -0.05 8.06 12.91; Al65 3.78 9.67 15.19; C66 2.83 7.86 15.58; H67 3.59 7.49 16.28; H68 2.55 6.93 15.02; H69 1.95 8.13 16.16; C70 -0.34 6.32 14.60; H71 -1.25 5.94 15.10; H72 -0.25 7.35 15.04; H73 0.48 5.74 15.09; C74 4.20 10.39 16.96; H75 3.29 10.49 17.56; H76 4.89 9.73 17.49; H77 4.67 11.38 16.89"}, "notes_on_the_results": {"doubts": ["Another proposed path, which might be lower, came to nothing in DFT. It reacted in another way first.", "One of the potential's lowest adsorbed complexes reacted as DFT relaxed it, by this step or another, so there may be a way with no barrier, or a deeper well before the saddle.", "At the saddle none of the step's own bonds is clearly forming or breaking: each is either well beyond a bond's length or little changed by the unstable mode, in which H71 moves most. So it's either a very loose saddle or that of another motion on the way, such as a group's turning. Values that rest on it are this path's, and a better path may lie lower."]}, "run_times": ["search for the step's paths with the learned potential PET-MAD and D3(BJ) (77 atoms): 1,816 s on 16 vCPUs (Intel Xeon).", "first guesses at the step's saddles with the learned potential PET-MAD and D3(BJ) (77 atoms): 161 s on 16 vCPUs (Intel Xeon).", "searches for saddles and their ends with a learned potential, and not DFT, 3 runs (77 atoms): 19 to 168 s each on one shared H100.", "turning groups about their bonds, with no energies: 3 s on 4 vCPUs (AMD EPYC).", "relaxations with a learned potential, and not DFT, 2 runs (77 atoms): 34 to 40 s each on one shared H100.", "checks of the proposed structures with the learned potential PET-MAD and D3(BJ), 2 runs (77 atoms): 18 to 119 s each on 8 vCPUs (AMD EPYC).", "r²SCAN+rVV10 relaxation in our DFT code, with the learned potential PET-MAD choosing the steps, 9 runs (64 to 77 atoms): 187 to 1,928 s each on 16 vCPUs (AMD EPYC, Intel Xeon).", "r²SCAN+rVV10 single point in our DFT code, with a search for lower electronic states, 12 runs (64 to 77 atoms): 1,110 to 6,183 s each on 16 vCPUs (AMD EPYC, AMD EPYC 9755, Intel Xeon, Intel Xeon 6975P-C).", "r²SCAN+rVV10 relaxation of a molecule in our DFT code, with the learned potential PET-MAD choosing the steps (13 atoms): 20 s on 8 vCPUs (AMD EPYC).", "r²SCAN+rVV10 single point of a molecule in our DFT code, with a search for lower electronic states (13 atoms): 33 s on 8 vCPUs (AMD EPYC).", "r²SCAN+rVV10 search for saddles and their ends in our DFT code, with the learned potential PET-MAD choosing the steps, 7 runs (77 atoms): 2,287 to 50,211 s each on 16 vCPUs (AMD EPYC, Intel Xeon).", "search for the lowest product with the learned potential PET-MAD and D3(BJ) (77 atoms): 255 s on 16 vCPUs (AMD EPYC).", "rev-vdW-DF2 single point of a molecule in our DFT code, with a search for lower electronic states (13 atoms): 16 s on 8 vCPUs (AMD EPYC).", "RPBE single point of a molecule in our DFT code, with a search for lower electronic states (13 atoms): 9 s on 8 vCPUs (AMD EPYC).", "rev-vdW-DF2 single point in our DFT code, with a search for lower electronic states (64 atoms): 635 s on 16 vCPUs (AMD EPYC).", "RPBE single point in our DFT code, with a search for lower electronic states (64 atoms): 1,653 s on 16 vCPUs (Intel Xeon).", "a run of our DFT code that needed more memory (77 atoms): 1,572 s on 16 vCPUs (Intel Xeon).", "rev-vdW-DF2 single points on 3 structures in our DFT code, with a search for lower electronic states (77 atoms): 1,621 s on 32 vCPUs (Intel Xeon).", "RPBE single points on 3 structures in our DFT code, with a search for lower electronic states (77 atoms): 3,369 s on 16 vCPUs (Intel Xeon).", "r²SCAN+rVV10 force constants by finite differences in our DFT code, 4 runs (64 to 77 atoms): 818 to 8,610 s each on 16 vCPUs (AMD EPYC, Intel Xeon).", "r²SCAN+rVV10 force constants by finite differences in our DFT code (13 atoms): 259 s on 8 vCPUs (AMD EPYC)."]}